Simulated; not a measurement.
{"formula": "CrNi2Ir", "space_group": "Pmm2", "property": "relaxed structure and formation energy", "method": {"name": "r²SCAN", "program": "dft", "known_error": "On magnetic metals in our tests, it missed measured formation enthalpies by 0.08 eV per atom and volumes by 2% on average. Its competing phases and elements may have used any of our builds. Put on one zero, their energies agreed within 0.13 meV per atom in nine of ten, but about one magnetic run in fifty ended in another state."}, "notes": ["A learned potential took the relaxation's first steps, and DFT finished it. No distortion of lower symmetry was looked for, except any that an order of spins or orbitals brings, so the crystal may be unstable against one.", "The values with spin–orbit coupling rest on a further run, with no atom moved and the spins started along c. All the others leave it out.", "The hull is built from a list of measured and predicted phases of these elements, in the same method. Most of those were relaxed by a learned potential and then loosely by DFT, which in a few left the potential's cell as it was.", "In our tests the cohesive energies of 22 transition metals missed by 0.4 eV per atom on average, and a compound carries its elements' errors in proportion.", "The states at the Fermi level are averaged over about 0.1 eV.", "A label such as Ni1 counts that element's sites, in the structure's order.", "The formation energy is relative to antiferromagnetic bcc Cr, ferromagnetic fcc Ni and fcc Ir.", "Our list of phases has no other structure of this formula, so none was compared.", "r²SCAN puts the magnetic metals Cr, Fe and Co too low in energy beside many of their compounds, so one that has been made can seem unstable, most of all where that element is among its competing phases. In our tests, the formation energies of CoSb, Co₂P, Zr₂Co, HfCo₂, FeGe, FeSi and Cr₃Si lay about 0.1 to 0.2 eV per atom above measured ones, but those of Pt's alloys with Cr or Fe (CrPt₃, FePt, FePt₃ and Fe₃Pt) lay about as far below.", "r²SCAN can give a metal moments that are too large, or that the real one lacks, and can choose the wrong order."], "values": {"formation_energy_eV_per_atom": -0.042, "energy_above_hull_meV_per_atom": 83, "cohesive_energy_eV_per_atom": 5.02, "band_gap_eV": 0.0, "states_at_fermi_level_per_eV_per_atom": 0.91, "unenhanced_sommerfeld_coefficient_mJ_per_K2_per_mol_of_atoms": 2.13, "density_g_per_cm3": 12.5, "volume_Å3_per_atom": 12.0, "magnetic_order": "antiferromagnetic", "kind_of_order_is_decided_in_this_method": true, "net_moment_μB_per_formula_unit": 0.0, "formation_energy_with_spin_orbit_eV_per_atom": -0.046, "band_gap_with_spin_orbit_eV": 0.0, "states_at_fermi_level_with_spin_orbit_per_eV_per_atom": 0.95, "dimensions_of_bonding": 3, "is_polar": true, "nearest_neighbours_Å": {"Cr–Ni": 2.46, "Ni–Ni": 2.51, "Ni–Ir": 2.52}, "neighbours": {"Cr": "6 Ni (1 at 2.46, 4 at 2.57 and 1 at 2.64 Å), 4 Ir at 2.57 Å and 2 Cr at 2.63 Å [cuboctahedron]", "Ni1": "2 Cr at 2.46 and 2.64 Å, 6 Ni (4 at 2.51 and 2 at 2.63 Å) and 4 Ir at 2.60 Å [cuboctahedron]", "Ni2": "6 Ni (4 at 2.51 and 2 at 2.63 Å), 2 Ir at 2.52 and 2.58 Å and 4 Cr at 2.57 Å [cuboctahedron]", "Ir": "6 Ni (1 at 2.52, 1 at 2.58 and 4 at 2.60 Å), 4 Cr at 2.57 Å and 2 Ir at 2.63 Å [cuboctahedron]"}, "lowest_mixture_of_other_formulas": [{"formula": "CrIr", "space_group": "Pmma", "share_of_atoms": 0.5, "formation_energy_eV_per_atom": -0.249, "structure_is_by_analogy": true}, {"formula": "Ni", "share_of_atoms": 0.5}], "energy_above_that_mixture_meV_per_atom": 83}, "structure": {"cell": {"a": 2.626, "b": 3.586, "c": 5.101}, "sites": [["Cr", "1a", 0, 0, 0], ["Ni", "1a", 0, 0, 0.4824], ["Ni", "1d", 0.5, 0.5, 0.2527], ["Ir", "1d", 0.5, 0.5, 0.7462]], "relaxed_in": "r²SCAN", "before_relaxation": {"source": "a calculated one from the Alexandria database", "space_group": "Pmm2", "cell": {"a": 2.625, "b": 3.581, "c": 5.131}, "sites": [["Cr", "1a", 0, 0, 0], ["Ni", "1a", 0, 0, 0.4777], ["Ni", "1d", 0.5, 0.5, 0.251], ["Ir", "1d", 0.5, 0.5, 0.7511]]}}, "run_times": {"relaxation_and_ground_state": ["The learned potential PET-OMat, first guess at the structure, which DFT may not use (4 atoms): 6 s on 4 vCPUs (AMD EPYC).", "r²SCAN single point, 2 runs (4 atoms, spin-polarised): 86 s (200 k-points) and 1.9 min (880 k-points, light settings) on 4 vCPUs (Intel Xeon).", "r²SCAN relaxation, 5 runs (spin-polarised): from 14 s (4 atoms, 800 k-points, 6 steps) to 87 s (4 atoms, 4,212 k-points, 5 steps) on 16 vCPUs (Intel Xeon), summing to 4.2 min.", "r²SCAN single point, 16 runs (light settings): from 11 s (4 atoms, 880 k-points) to 43 s (8 atoms, 462 k-points, spin-polarised) on 4 vCPUs (Intel Xeon), summing to 7.8 min.", "r²SCAN single point, 6 runs (spin-polarised): from 22 s (16 atoms, 240 k-points, light settings) to 58 s (16 atoms, 216 k-points, light settings) on 16 vCPUs (Intel Xeon), summing to 3.9 min.", "r²SCAN single point with band energies (8 atoms, 960 k-points, bands at 382 k-points, spin-polarised): 42 s on 16 vCPUs (Intel Xeon).", "r²SCAN single point with density of states (8 atoms, 216 k-points, 1,728-point k-mesh for the density of states, spin-polarised): 30 s on 16 vCPUs (Intel Xeon).", "r²SCAN+SOC single point with density of states (8 atoms, 216 k-points, 1,728-point k-mesh for the density of states): 96 s on 16 vCPUs (Intel Xeon).", "Together these used 3.7 vCPU-hours."]}}